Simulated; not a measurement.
{"film": "hydrogenated amorphous silicon carbonitride (SiCN:H) with 21% H", "gas": "Xe", "method": "Plane-wave PAW DFT in VASP 6.6.1, at Γ, in fixed periodic cells with one neutral molecule or atom of the gas. The learned potential PET-MAD-S 1.6, with D3, proposed the sites and paths, and chose the optimiser's steps. Any structure here was then relaxed on r²SCAN+rVV10's own forces, with a cutoff of 400 eV and VASP's standard PAW datasets for most non-metals. Those settings also gave the vibrations, and leave multiple bonds such as N₂'s about 1% too long. Energies are single points at those structures, with more accurate datasets and a cutoff of 600 eV, in r²SCAN+rVV10, rev-vdW-DF2, PBE0-D3(BJ) and r²SCAN. The last lacks long-range dispersion, and any of them may prefer another site or path than the first's. Spin is assumed to be absent. Energies have no zero-point or thermal term, unless they say so.", "cells": "The film is modelled by 5 periodic cells, with no surface, which were chosen from 12 for a low energy and a wide gap. Each was built from chosen groups, with no dangling bond, by Wooten, Winer and Weaire's bond switching on our own rough springs, at a chosen 2.35 g/cm³, so its chemistry is assumed, and a deposited film has more defects. The learned potential PET-MAD-S 1.6 then relaxed each, with or without a brief anneal, and kept whichever of 60 or more local disturbances lowered it, and r²SCAN+rVV10 relaxed it to zero stress. Relaxing them broke a few bonds in four of the five, so their gaps may be those of defects. This case tried 5 of them, with their atoms relaxed again in VASP.", "check_against_measurements": "This case has no verdict of its own. r²SCAN+rVV10's medians, with zero-point energy, were compared with measurements by marks that were set beforehand. For He, Ne, H₂, O₂, Ar and N₂ in plain, melt-quenched amorphous SiO₂ they're 0.07 eV from silica glass's heats of solution on average, and five bind too strongly. That passes the mark of 0.1 eV, but is 64% of their mean size, so it shows little more than that they're small. SiO₂ of ordinary density that was built by bond switching does the same.", "known_errors": "These are in r²SCAN+rVV10, with percentages of the values' mean size. A case's cells scatter by 0.12 eV (33%) on average, as a standard deviation, so a median of five is itself rough. In cells of 22 films, nearly all of light elements, eight k-points, relaxing at the final settings, or single points in a second code (our DFT code) each moved the value by at most 0.006 eV (under 2%) on average, as did eight copies of the cell with one molecule, in the learned potential. A harder search from another seed found a site more than 0.05 eV lower in 1 of 30 cells, by 0.38 eV (57% of that one).", "film_alone": {"atoms_in_a_cell": {"Si": 46, "N": 32, "C": 26, "H": 28}, "density_g_per_cm3": 2.45, "median_gap_at_Γ_eV": {"r²SCAN+rVV10": 1.91, "rev-vdW-DF2": 1.65, "PBE0-D3(BJ)": 3.42, "r²SCAN": 1.92}}, "definitions": "A cell's energy of solution is that of moving one molecule or atom from the vacuum to the lowest site found in that cell, and is negative where it binds. The gas has to stay whole, with no new covalent bond, though it may bind to a metal's ion, and H₂O, NH₃, HF and H₂ to any cation. The potential relaxed it from dozens of starts in each cell, and r²SCAN+rVV10 from the lowest few of those. A real film also has rare sites that cells so small lack, which could hold the first of a gas more tightly. The gas's vibrations are harmonic, with the film held. One whose force constant is negative or under 0.05 eV/Å² is listed as soft, and is raised to that wherever it's used. The film's strain energy is that of its atoms as they stand, with the gas taken away, minus the relaxed film's. Two of the film's atoms count as bonded up to 0.33 Å beyond their covalent radii's sum, but not a metal to a metal, Si or Ge, nor two cations that only share an edge. A bond is listed as broken or made only if their distance also changes by more than 0.5 Å.", "cells_with_a_value": 5, "median_energy_of_solution_eV": {"r²SCAN+rVV10": -0.2, "rev-vdW-DF2": -0.15, "PBE0-D3(BJ)": -0.35, "r²SCAN": 0.23}, "methods_with_dispersion_agree": {"on_the_sign": true, "spread_eV": 0.2, "as_a_percent_of_r²SCAN+rVV10's": 100}, "r²SCAN+rVV10's_median_with_the_gas's_zero-point_energy_eV": -0.19, "by_cell": {"cell 1": {"energy_above_the_free_gas_eV": {"r²SCAN+rVV10": 0.94, "rev-vdW-DF2": 1.0, "PBE0-D3(BJ)": 0.64, "r²SCAN": 1.41}, "r²SCAN+rVV10": {"zero-point_energy_above_the_free_gas's_eV": 0.02, "gas's_wavenumbers_per_cm": [80, 100, 120], "nearest_contacts_Å": "Xe···H 2.30, Xe···H 2.49, Xe···H 2.77, Xe···H 2.77, Xe···H 2.78, Xe···H 2.88", "gas's_Bader_charge": 0.05, "from_its_centre_to_the_untouched_film's_nearest_atom_Å": 2.22, "film's_largest_move_Å": "H 0.38", "film's_strain_energy_eV": 0.24, "film's_bonds_changed": "none", "film's_atoms_within_4_Å_of_that_centre": "H -1.35 0.17 1.86; H 2.24 -0.04 -1.09; H -1.95 -1.18 -1.57; H 1.13 2.07 1.46; H -2.63 -0.87 0.25; H 2.01 -0.66 1.95; H -2.66 0.45 -1.27; H 2.31 1.79 -0.84; N 0.29 2.55 1.77; N -2.07 -0.12 2.50; C 2.90 -0.88 -1.22; N -1.53 -1.90 -2.18; N -1.18 -3.00 0.90; Si 0.34 2.31 -2.43; C -0.79 0.89 -3.19; C 1.33 -3.12 -0.68; Si 2.77 -2.16 0.11; C 2.64 -1.54 1.81; N -0.50 3.35 -1.10; Si -0.49 -1.06 -3.42; C 2.14 2.28 -1.81; Si -2.79 -2.30 0.54; Si 2.02 -2.16 -2.17; Si -0.55 3.57 0.64; Si -2.61 1.13 -2.61; Si -0.12 -3.96 -0.06; H 2.98 1.89 1.86"}}, "cell 2": {"energy_above_the_free_gas_eV": {"r²SCAN+rVV10": 0.3, "rev-vdW-DF2": 0.35, "PBE0-D3(BJ)": 0.07, "r²SCAN": 0.74}, "r²SCAN+rVV10": {"zero-point_energy_above_the_free_gas's_eV": 0.01, "gas's_wavenumbers_per_cm": [30, 70, 100], "nearest_contacts_Å": "Xe···H 2.54, Xe···H 2.56, Xe···H 2.71, Xe···H 3.05, Xe···H 3.06, Xe···N 3.44", "gas's_Bader_charge": 0.03, "from_its_centre_to_the_untouched_film's_nearest_atom_Å": 2.35, "film's_largest_move_Å": "H 0.35", "film's_strain_energy_eV": 0.19, "film's_bonds_changed": "none", "film's_atoms_within_4_Å_of_that_centre": "H 2.34 -0.22 -0.96; H -1.13 2.29 0.14; H -0.09 -2.27 -1.47; H -2.06 0.24 -2.23; H -2.05 0.80 2.13; N -1.60 -2.10 2.20; C -1.44 0.81 3.04; C 3.35 -0.56 -0.72; H 1.30 3.24 -0.36; Si -0.88 -0.99 3.38; Si 0.27 -3.57 -0.87; Si -0.80 3.69 0.43; N -3.65 -1.36 0.21; H -0.15 -0.03 -3.96; H 1.16 -1.72 -3.39"}}, "cell 3": {"energy_above_the_free_gas_eV": {"r²SCAN+rVV10": -0.37, "rev-vdW-DF2": -0.34, "PBE0-D3(BJ)": -0.46, "r²SCAN": 0.06}, "r²SCAN+rVV10": {"zero-point_energy_above_the_free_gas's_eV": 0.01, "gas's_wavenumbers_per_cm": [30, 50, 70], "nearest_contacts_Å": "Xe···H 2.65, Xe···H 2.85, Xe···H 2.95, Xe···H 2.99, Xe···H 3.10, Xe···H 3.16", "gas's_Bader_charge": 0.03, "from_its_centre_to_the_untouched_film's_nearest_atom_Å": 2.56, "film's_largest_move_Å": "H 1.34", "film's_strain_energy_eV": 0.0, "film's_bonds_changed": "none", "film's_atoms_within_4_Å_of_that_centre": "H -0.70 -2.47 0.64; H -0.39 2.41 -1.47; H 2.94 -0.14 0.18; H -2.30 1.76 -0.73; H -0.70 -1.16 2.79; H 1.78 -1.99 1.69; H -2.25 -1.23 -2.07; H -3.29 -0.25 -1.01; H 1.97 -2.66 -1.19; H -1.69 2.22 2.18; N -0.50 -3.41 0.99; H 1.24 2.63 -2.10; N -0.17 3.56 0.84; C 0.21 3.01 -2.14; C -3.07 -0.49 -2.05; C -2.94 2.43 -0.15; N 0.73 1.95 3.22; N -0.26 -1.91 3.33; Si -0.45 2.96 2.45"}}, "cell 4": {"energy_above_the_free_gas_eV": {"r²SCAN+rVV10": -0.2, "rev-vdW-DF2": -0.17, "PBE0-D3(BJ)": -0.35, "r²SCAN": 0.23}, "r²SCAN+rVV10": {"zero-point_energy_above_the_free_gas's_eV": 0.01, "gas's_wavenumbers_per_cm": [40, 50, 90], "nearest_contacts_Å": "Xe···H 2.47, Xe···H 2.74, Xe···H 2.83, Xe···H 2.92, Xe···H 2.98, Xe···H 3.09", "gas's_Bader_charge": 0.04, "from_its_centre_to_the_untouched_film's_nearest_atom_Å": 2.35, "film's_largest_move_Å": "N 0.57", "film's_strain_energy_eV": 0.04, "film's_bonds_changed": {"made": {"Si–N": 1}}, "film's_atoms_within_4_Å_of_that_centre": "H 1.48 -1.92 0.45; H -0.74 1.30 2.30; H -2.72 0.32 0.72; H -1.04 2.71 -0.29; H -0.28 0.05 -2.97; H 2.58 1.61 0.55; H 1.67 -1.19 -2.40; H 1.93 2.70 -0.68; N 2.00 -2.75 0.18; H 2.17 -1.09 2.46; H -0.59 -3.43 0.59; C -3.40 1.13 0.45; H -0.14 2.65 -2.51; N -1.29 1.37 3.16; N -2.70 0.50 -2.53; C 2.67 2.62 0.13; H 3.14 0.34 2.18; H -2.69 -2.76 -0.12; H 0.40 -3.60 -1.40; Si -1.29 0.90 -3.64; N 2.48 -1.79 -2.55"}}, "cell 5": {"energy_above_the_free_gas_eV": {"r²SCAN+rVV10": -0.2, "rev-vdW-DF2": -0.15, "PBE0-D3(BJ)": -0.35, "r²SCAN": 0.22}, "r²SCAN+rVV10": {"zero-point_energy_above_the_free_gas's_eV": 0.01, "gas's_wavenumbers_per_cm": [30, 70, 80], "nearest_contacts_Å": "Xe···H 2.56, Xe···H 3.03, Xe···H 3.03, Xe···H 3.27, Xe···Si 3.36, Xe···H 3.39", "gas's_Bader_charge": 0.04, "from_its_centre_to_the_untouched_film's_nearest_atom_Å": 1.7, "film's_largest_move_Å": "H 3.26", "film's_strain_energy_eV": 0.04, "film's_bonds_changed": {"broken": {"Si–H": 1, "Si–C": 1}, "made": {"Si–H": 1}}, "film's_atoms_within_4_Å_of_that_centre": "H 0.95 0.92 2.19; H 1.39 -0.88 -2.54; H -0.89 -2.86 0.45; H 2.66 -1.75 0.75; Si -1.39 -1.60 -2.60; H 0.40 -2.00 2.71; H -2.47 -0.98 2.13; N -0.14 3.32 -0.97; H 1.23 -3.25 0.41; N 0.03 -2.48 -2.56; C 1.58 0.99 3.08; N -2.22 1.63 -2.35; Si -0.69 2.61 -2.42; Si -2.37 -2.80 0.36; N 2.16 -0.38 -2.96; C -2.69 -2.17 -1.45; N 0.64 1.85 -3.21; Si 2.26 1.32 -2.88; Si 1.53 3.53 -0.62; H 2.62 0.98 2.72"}}}, "notes_on_the_results": {"doubts": ["At cell 4's lowest site, the film has settled 0.03 eV below its first form, even with the gas taken out, so that energy counts from the settled film.", "At cell 5's lowest site, the film has settled 0.32 eV below its first form, even with the gas taken out, so that energy counts from the settled film."]}, "run_times": ["r²SCAN+rVV10 relaxation and vibrations of the free gas, in VASP (1 atoms): 48 s on 16 vCPUs (AMD EPYC).", "single points in r²SCAN+rVV10, then rev-vdW-DF2, then r²SCAN, then PBE0-D3(BJ), in VASP, 19 runs (1 to 133 atoms): 169 to 2,012 s each on 16 vCPUs (AMD EPYC, Intel Xeon).", "r²SCAN+rVV10 relaxation of the film alone, in VASP, 13 runs (132 atoms): 172 to 1,930 s each on 16 vCPUs (AMD EPYC, Intel Xeon).", "the search for sites and paths with the learned potential PET-MAD-S 1.6, 5 runs (133 atoms): 1,468 to 4,017 s each on 16 vCPUs (AMD EPYC, Intel Xeon).", "r²SCAN+rVV10 relaxation of the gas at a site, in VASP, 10 runs (133 atoms): 153 to 602 s each on 16 vCPUs (AMD EPYC, Intel Xeon).", "r²SCAN+rVV10 search for the saddle at a top, in VASP, 13 runs (133 atoms): 408 to 4,412 s each on 16 vCPUs (AMD EPYC).", "r²SCAN+rVV10 relaxations from both sides of the highest top, in VASP, 5 runs (133 atoms): 1,046 to 2,457 s each on 16 vCPUs (AMD EPYC, Intel Xeon).", "single points in r²SCAN+rVV10, in VASP, 10 runs (132 atoms): 218 to 339 s each on 16 vCPUs (AMD EPYC, Intel Xeon).", "r²SCAN+rVV10 vibrations of the gas in the held film, in VASP, 10 runs (133 atoms): 345 to 572 s each on 16 vCPUs (AMD EPYC, Intel Xeon)."]}